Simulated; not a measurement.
{"formula": "KGdZnTe3", "space_group": "Cmcm", "property": "altermagnetism and spin splitting", "method": {"name": "r²SCAN+rVV10", "program": "dft", "known_error": "Its classing of a given order agreed with a second analysis for all 137 antiferromagnets in our tests, so it is as sure as the calculated order and structure."}, "notes": ["The values leave out spin–orbit coupling.", "The remaining notes are on the crystal's structure and ground state.", "The gap in r²SCAN+rVV10 is typically 20 to 30% too narrow, by our tests.", "With spin–orbit coupling a gap in r²SCAN+rVV10 is usually too narrow, so it needn't be nearer the real one than the gap without.", "r²SCAN+rVV10 can choose the wrong magnetic order, or give one to a crystal that really has none."], "caution": "The crystal's structure or ground state is in some doubt; see the notes after the results.", "values": {"is_altermagnet": false, "largest_spin_moment_within_a_sphere_μB": 7.02, "best_other_order_less_best_altermagnet_meV_per_magnetic_atom": -0.9}, "structure": {"cell": {"a": 4.381, "b": 15.376, "c": 11.669}, "sites": [["K", "4c", 0, 0.2493, 0.25], ["Gd", "4a", 0, 0, 0], ["Zn", "4c", 0, 0.5367, 0.25], ["Te", "4c", 0, 0.9296, 0.25], ["Te", "8f", 0, 0.3663, 0.564]], "relaxed_in": "r²SCAN+rVV10", "starting_structure": "a calculated one, made by putting other elements into a structure from the Materials Project or the Crystallography Open Database and relaxing it with the learned potential PET-OMat"}, "ground_state": {"method": "r²SCAN+rVV10", "program": "dft", "energy_above_hull_meV_per_atom": 15, "magnetic_order": "antiferromagnetic"}, "notes_on_the_results": {"notes": ["In the calculated order, spins are opposed in all of the Gd–Gd pairs at 4.38 Å and in all at 5.83 Å. The real crystal's pattern can be another.", "It isn't an altermagnet, since a translation takes one spin's atoms to the other's, which makes the two spins' bands the same at every k-point. Of the orders that were searched, the best altermagnet lies 0.9 meV per Gd higher. That compares the best order of each sort on the structure and k-points of the search's rougher runs, and so leaves out what each gains by relaxing.", "The remaining notes are on the crystal's structure and ground state.", "The ground state's band edges weren't searched for again with spin–orbit coupling, so its gap with that may be too wide."]}}